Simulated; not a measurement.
{"formula": "BiCoPa2O8", "space_group": "I-4", "property": "refractive index and optical absorption", "method": {"name": "r²SCAN+U by independent particles, moved to HSE06's gap, without excitons, local fields, phonons or spin–orbit coupling", "program": "dft", "known_error": "We have no test on magnets, and in our tests on 54 other crystals with direct gaps over 1.2 eV, it missed the refractive index measured below the gap by 3% on average."}, "notes": ["Spin–orbit coupling, which is left out, narrows the band gap by an estimated 0.07 eV, and may move the onsets by as much.", "The onsets share the error of HSE06's gap. In our tests on 44 magnetic insulators of 3d metals, HSE06 missed the measured gap, mostly an edge of absorption, by 0.7 eV on average, and was usually too wide.", "The remaining notes are on the crystal's structure and ground state.", "Few compounds of Pa have been made, so a missing competing phase is likelier than usual.", "In our tests on oxides, the gap in r²SCAN with a U missed measured ones by 0.5 eV on average, and was about as often too wide as too narrow.", "r²SCAN+U can choose the wrong magnetic order, or give one to a crystal that really has none."], "caution": "Some of these results are doubtful; see the notes after them.", "values": {"refractive_index_at_long_wavelengths": 2.41, "electronic_permittivity": 5.83, "refractive_index_at_589_nm": 2.64, "refractive_index_at_589_nm_by_polarisation": {"across c": 2.65, "along c": 2.61}, "birefringence_at_long_wavelengths": 0.002, "birefringence_at_589_nm": 0.038, "abbe_number": null, "onset_of_direct_absorption_at_1_per_μm_eV": 2.11, "onset_above_band_gap_eV": 0.02, "onset_of_direct_absorption_at_10_per_μm_eV": 3.06, "direct_absorption_at_589_nm_per_μm": 0.78, "efficiency_of_an_ideal_solar_cell_0.5_μm_thick_by_direct_absorption_percent": 17.8}, "structure": {"cell": {"a": 5.366, "c": 10.889}, "sites": [["Bi", "2a", 0, 0, 0], ["Co", "2c", 0, 0.5, 0.25], ["Pa", "2b", 0, 0, 0.5], ["Pa", "2d", 0, 0.5, 0.75], ["O", "8g", 0.1893, 0.292, 0.599], ["O", "8g", 0.2037, 0.2702, 0.3416]], "relaxed_in": "r²SCAN+U (U = 2.3 eV on Co)", "starting_structure": "a calculated one from the Alexandria database"}, "ground_state": {"method": "r²SCAN+U", "program": "dft", "energy_above_hull_meV_per_atom": 98, "magnetic_order": "antiferromagnetic"}, "notes_on_the_results": {"notes": ["Every transition is moved up by 0.99 eV, which makes the least direct gap 2.10 eV, as in HSE06. That is also its band gap.", "The transition across r²SCAN+U's least direct gap is weak: its Kane energy 2|p|²/m is 0.04 eV, as a mean over polarisations (0.06 across c and 0.00 along c). No transition at that point up to 3.0 eV higher has a mean Kane energy of 1 eV.", "Some polarisation reaches 1 per μm at 2.10 eV, and at 2.31 eV all of them do, a spread of 0.22 eV. By axis, it is first reached at 2.10 eV across c and 2.31 eV along c. In between, the strongest absorption falls back to 1.5 per μm, at 2.31 eV.", "Up to 9 eV, the mean ε₂, smoothed by 0.1 eV, has peaks of 6.6 at 5.0 eV and 6.2 at 6.7 eV.", "Light of 589 nm lies above the direct gap, so the index there is the real part of a complex one, which we haven't tested and which can change fast with the wavelength. The mean index rises by 0.1515 from 656 to 486 nm, for an Abbe number of 10.8, which doesn't count, since the crystal absorbs at or near those wavelengths.", "Sunlight (AM1.5G) offers 12.5 mA/cm² above the band gap of 2.10 eV, of which a film 500 nm thick on a mirror, with no reflection at its front, absorbs 10.7. With only the radiative loss of a perfect absorber with that gap, a film's efficiency would be 17.8%.", "In a magnet one shift for all transitions is crude, and those within an ion's own shell, which colour many such crystals, are missing. If p, d or f levels of Bi and Pa form a band edge, spin–orbit coupling mixes them, which can brighten a weak or forbidden transition, though not one that parity forbids, and can shrink the spread between polarisations. r²SCAN+U misplaces the f levels of Pa, so the transitions from or to them are unreliable.", "The order of its spins splits polarisations that the given structure makes alike, so the spread of the onsets is unsure, and the birefringence may owe something to that order."]}, "run_times": {"this_property": ["HSE06 single point with band energies (24 atoms, 24 k-points, bands at 7 k-points, spin-polarised): 12 min on 16 vCPUs (Intel Xeon).", "r²SCAN+U single point with independent-particle optics, 2 runs (24 atoms, 128 k-points, spin-polarised): 2.9 min (1 k-point for the optics, 89 empty bands) and 36 min (127 empty bands, k·p interpolation between the k-points) on 16 vCPUs (Intel Xeon).", "Together these used 14 vCPU-hours."]}}